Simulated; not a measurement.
{"formula": "Sc5Al2Te2", "space_group": "Cmce", "property": "vacancy", "of": {"defect": "Te vacancy", "charge": 0}, "method": {"name": "r²SCAN supercell, relaxed in a fixed cell", "program": "dft", "known_error": "In 25 pure metals the vacancy's energy was 0.3 eV from the measured one on average and up to 1.1 eV off; no alloy or metallic compound was checked, and of magnetic compounds only two oxides, whose O vacancies were 0.3 and 0.9 eV too high."}, "notes": ["It is in a ferromagnetic supercell of 54 atoms that repeats every 10.6 Å.", "In the compound the chemical potential of Te is at most its element's, and wherever it is lower, the vacancy costs less by as much.", "The values leave out spin–orbit coupling.", "The remaining notes are on the crystal's structure and ground state.", "r²SCAN can give a metal moments that are too large, or that the real one lacks, and can choose the wrong order."], "values": {"formation_energy_with_its_atom_put_in_its_element_eV": 4.14, "the_same_with_no_atom_moved_eV": 4.22, "element_as": "trigonal Te (space group P3_121)", "change_of_net_moment_muB": 0.4}, "structure": {"cell": {"a": 14.62, "b": 7.487, "c": 7.497}, "sites": [["Sc", "4a", 0, 0, 0], ["Sc", "16g", 0.1276, 0.1666, 0.3321], ["Al", "8f", 0, 0.1279, 0.6255], ["Te", "8d", 0.2054, 0, 0]], "relaxed_in": "r²SCAN", "starting_structure": "a guess, made by putting other elements into another crystal's structure, and relaxing or resizing it with learned potentials"}, "ground_state": {"method": "r²SCAN", "program": "dft", "energy_above_hull_meV_per_atom": 0, "magnetic_order": "ferromagnetic"}, "notes_on_the_results": {"notes": ["Relaxing moves the nearest atoms: 7 Sc by 0.04 Å inwards on average.", "A learned potential (PET-OMat) gave DFT its first guess, and found no other low minimum by pushing the atoms around this vacancy."]}, "run_times": {"this_property": ["The learned potential PET-OMat, relaxations of a supercell with a vacancy (53 atoms, 1 defect position): 59 s on 16 vCPUs (AMD EPYC).", "r²SCAN relaxation in a fixed cell, 2 runs (12 k-points, spin-polarised, 4 steps): 2.0 min (54 atoms) and 2.5 min (53 atoms) on 16 vCPUs.", "r²SCAN single point, 3 runs (spin-polarised): from 91 s (53 atoms, 12 k-points) to 6.8 min (53 atoms, 120 k-points) on 16 vCPUs (AMD EPYC), summing to 12 min.", "r²SCAN single point (18 atoms, 36 k-points, spin-polarised): 29 s on 4 vCPUs (AMD EPYC).", "Together these used 4.6 vCPU-hours.", "Its runs, timed or not, include those on the perfect crystal, but not any shared ones behind its element's energy."]}}